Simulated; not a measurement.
{"formula": "Y2S6O21", "space_group": "P-1", "property": "band gap", "method": {"name": "HSE06, without phonons or spin–orbit coupling, but for the values that name the coupling", "program": "dft"}, "notes": ["Coordinates of k are in the reciprocal axes of the conventional cell."], "structure": {"cell": {"a": 6.557, "b": 10.045, "c": 11.515, "alpha": 90.4, "beta": 95.43, "gamma": 93.85}, "sites": [["Y", "2i", 0.0805, 0.0918, 0.2598], ["Y", "2i", 0.3284, 0.413, 0.7191], ["S", "2i", 0.0706, 0.8093, 0.4489], ["S", "2i", 0.1485, 0.4413, 0.2368], ["S", "2i", 0.1817, 0.1634, 0.9309], ["S", "2i", 0.1921, 0.6647, 0.9096], ["S", "2i", 0.4353, 0.07, 0.7695], ["S", "2i", 0.4529, 0.7003, 0.5371], ["O", "2i", -0.0094, 0.9186, 0.1263], ["O", "2i", 0.0045, 0.5073, 0.6948], ["O", "2i", 0.0399, 0.422, 0.1073], ["O", "2i", 0.0246, 0.8135, 0.569], ["O", "2i", 0.09, 0.2549, 0.6305], ["O", "2i", 0.1488, 0.9364, 0.4058], ["O", "2i", 0.1683, 0.7778, 0.8316], ["O", "2i", 0.1928, 0.1653, 0.0556], ["O", "2i", 0.2101, 0.3104, 0.2735], ["O", "2i", 0.2106, 0.2938, 0.8789], ["O", "2i", 0.2169, 0.6957, 0.0305], ["O", "2i", 0.2512, 0.0065, 0.7081], ["O", "2i", 0.2477, 0.709, 0.4423], ["O", "2i", 0.3233, 0.534, 0.2261], ["O", "2i", 0.3306, 0.5711, 0.8693], ["O", "2i", 0.3853, 0.0852, 0.9053], ["O", "2i", 0.3759, 0.6227, 0.6312], ["O", "2i", 0.3931, 0.0126, 0.2189], ["O", "2i", 0.4237, 0.3757, 0.5342], ["O", "2i", 0.4687, 0.1666, 0.4331], ["O", "2i", 0.4864, 0.2043, 0.7316]], "relaxed_in": "r²SCAN", "starting_structure": "a guess, made by putting other elements into another crystal's structure, and relaxing or resizing it with learned potentials"}, "values": {"band_gap_eV": 7.39, "gap_type": "indirect, but nearly direct", "valence_top_at": "zone-boundary point k = (0.5, −0.5, 0)", "conduction_bottom_at": "zone-boundary point k = (0.5, 0, 0)", "least_direct_gap_eV": 7.42, "least_direct_gap_at": "zone-boundary point k = (0.5, 0, −0.5)", "band_gap_with_spin_orbit_eV": 7.39}, "ground_state": {"method": "r²SCAN", "program": "dft", "energy_above_hull_meV_per_atom": 0, "band_gap_eV": 6.08, "magnetic_order": "none"}, "notes_on_the_results": {"notes": ["Spin–orbit coupling doesn't change the gap in r²SCAN on this structure, and so is taken not to change HSE06's."], "on_the_method": {"known_error": "In our tests on 19 crystals other than halides to which it gave over 6 eV, HSE06 missed the measured gap, mostly an edge of absorption, by 0.65 eV on average, and was usually too narrow."}}, "run_times": {"this_property": ["HSE06 single point with band energies (58 atoms, 8 k-points, bands at 4 k-points): 69 s on 32 vCPUs (Intel Xeon).", "r²SCAN+SOC single point with band energies (58 atoms, 16 k-points, with a search for the band edges over many further k-points): 85 s on 16 vCPUs (Intel Xeon).", "Together these used 59 vCPU-minutes.", "Of these, the runs added for a study of the band edges with spin–orbit coupling (methods run: r²SCAN+SOC) used 23 vCPU-minutes.", "A calculation may also rest on runs that weren't added for it."]}}